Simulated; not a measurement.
{"formula": "Rb4SnO3", "space_group": "Cc", "property": "relaxed structure and formation energy", "method": {"name": "r²SCAN+rVV10", "program": "dft"}, "notes": ["A learned potential took the relaxation's first steps, and DFT finished it. No distortion of lower symmetry was looked for, except any that an order of spins or orbitals brings, so the crystal may be unstable against one.", "The values with spin–orbit coupling rest on a further run, with no atom moved. All the others leave it out.", "The hull is built from a list of measured and predicted phases of these elements, in the same method. Most of those were relaxed by a learned potential and then loosely by DFT, which in a few left the potential's cell as it was.", "A label such as Rb1 counts that element's sites, in the structure's order.", "The formation energy is relative to bcc Rb, grey Sn and O₂ molecules.", "The gap in r²SCAN+rVV10 is typically 20 to 30% too narrow, by our tests."], "caution": "Some of these results are doubtful; see the notes after them.", "structure": {"cell": {"a": 6.599, "b": 19.239, "c": 6.897, "beta": 114.52}, "sites": [["Rb", "4a", 0, 0.028, 0], ["Rb", "4a", 0.0006, 0.45, 0.0177], ["Rb", "4a", 0.0663, 0.2116, 0.1583], ["Rb", "4a", 0.4487, 0.3411, 0.0874], ["Sn", "4a", 0.0281, 0.3625, 0.5004], ["O", "4a", 0.205, 0.3422, 0.3225], ["O", "4a", 0.252, 0.4259, 0.7238], ["O", "4a", 0.294, 0.0702, 0.8066]], "relaxed_in": "r²SCAN+rVV10", "before_relaxation": {"source": "a calculated one from the Alexandria database", "space_group": "Cc", "cell": {"a": 6.79, "b": 19.862, "c": 6.958, "beta": 111.95}, "sites": [["Rb", "4a", 0, 0.0335, 0], ["Rb", "4a", 0.0048, 0.4529, 0.0246], ["Rb", "4a", 0.053, 0.2302, 0.095], ["Rb", "4a", 0.4727, 0.3473, 0.0753], ["Sn", "4a", 0.0478, 0.3631, 0.5104], ["O", "4a", 0.2232, 0.3464, 0.3236], ["O", "4a", 0.2507, 0.4283, 0.7282], ["O", "4a", 0.3079, 0.0746, 0.8251]]}}, "values": {"formation_energy_eV_per_atom": -1.467, "energy_above_hull_meV_per_atom": 9, "cohesive_energy_eV_per_atom": 3.38, "band_gap_eV": 2.12, "gap_is_direct": false, "least_direct_gap_eV": 2.19, "density_g_per_cm3": 4.24, "volume_Å3_per_atom": 24.9, "magnetic_order": "none", "formation_energy_with_spin_orbit_eV_per_atom": -1.465, "band_gap_with_spin_orbit_eV": 2.12, "least_direct_gap_with_spin_orbit_eV": 2.19, "dimensions_of_bonding": 3, "is_polar": true, "nearest_neighbours_Å": {"Sn–O": 2.03, "Rb–O": 2.72}, "neighbours": {"Rb1 and Rb2": "5 O at 2.75 to 3.14 Å", "Rb3": "3 O (2 at 2.75 and 1 at 3.50 Å, the nearest two 136° apart) and 1 Rb at 3.51 Å [RbO₃, with angles of 58, 136 and 139°]", "Rb4": "3 O (1 at 2.72, 1 at 2.74 and 1 at 2.82 Å) [RbO₃, with angles of 96, 103 and 111°]", "Sn": "3 O (1 at 2.03, 1 at 2.04 and 1 at 2.05 Å) [SnO₃ trigonal pyramid]", "O1 and O3": "1 Sn at 2.03 to 2.05 Å and 5 Rb at 2.72 to 3.09 Å", "O2": "1 Sn at 2.04 Å and 6 Rb at 2.75 to 3.50 Å"}, "shortest_distances_of_other_pairs_Å": {"Rb–Rb": 3.49, "Rb–Sn": 3.55}, "lowest_mixture_of_other_formulas": [{"formula": "Rb6Sn2O5", "space_group": "P-1", "share_of_atoms": 0.542, "formation_energy_eV_per_atom": -1.52, "structure_is_by_analogy": true}, {"formula": "Rb4SnO4", "space_group": "P-1", "share_of_atoms": 0.375, "formation_energy_eV_per_atom": -1.677, "structure_is_from": "the Materials Project"}, {"formula": "Rb", "share_of_atoms": 0.083}], "energy_above_that_mixture_meV_per_atom": -15}, "notes_on_the_results": {"notes": ["The crystal's relaxation moved far from the starting structure.", "The crystal lies 9 meV per atom above another structure of this formula, one from the Materials Project in space group Pbca. That structure has a formation energy of −1.476 eV per atom and 23.9 Å³ per atom, and is listed with 64 atoms in its primitive cell. On its own mesh of k-points, that structure's gap is 2.5 eV in r²SCAN+rVV10.", "No moments survive from a start with parallel spins.", "The band gap is indirect, from Γ to the zone-boundary point k = (0.5, 0.5, −0.5). The least direct gap lies at a point near k = (0.44, 0, −0.44). Here k is in the reciprocal axes of the conventional cell."], "on_the_method": {"known_error": "On compounds with a large volume per atom in our tests, it missed measured formation enthalpies by 0.06 eV per atom and volumes by 1.7% on average. Its competing phases and elements may have used any of our builds. Put on one zero, their energies agreed within 0.13 meV per atom in nine of ten, but about one magnetic run in fifty ended in another state."}}, "run_times": {"relaxation_and_ground_state": ["The learned potential PET-MAD, first guess at the structure, which DFT may not use (16 atoms): 11 s on 4 vCPUs (Intel Xeon).", "r²SCAN+rVV10 single point, 2 runs (16 atoms): 17 s (15 k-points) and 64 s (24 k-points, spin-polarised) on 4 vCPUs (Intel Xeon).", "r²SCAN+rVV10 single point (16 atoms, 100 k-points): 23 s on 16 vCPUs (Intel Xeon).", "r²SCAN+rVV10 relaxation (16 atoms, 24 k-points, 8 steps): 20 s on 16 vCPUs (Intel Xeon).", "r²SCAN+rVV10 single point with band energies, 2 runs (16 atoms, 24 k-points): 20 s (bands at 38 k-points) and 41 s (bands at 84 k-points) on 16 vCPUs (Intel Xeon).", "r²SCAN+rVV10+SOC single point with band energies (16 atoms, 15 k-points, bands at 13 k-points): 21 s on 16 vCPUs (Intel Xeon).", "Together these used 39 vCPU-minutes."]}}